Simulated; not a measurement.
{"formula": "V3Sn", "space_group": "Pm-3n", "property": "plasma frequency and Fermi velocity", "method": {"name": "r²SCAN", "program": "The DFT code and BoltzTraP2 26.3.1", "known_error": "In our tests on 28 metals, its plasma frequencies missed the measured ones by 13% in the median and were mostly too high, most of all in the magnets Fe and FeSn, at 1.7 and 2.6 times the measured."}, "notes": ["BoltzTraP2 interpolated the bands from 462 irreducible k-points. The sums over the Fermi surface are at 300 K, without spin–orbit coupling, averaged over magnetic domains. The plasma frequency is Drude's, unscreened. All electrons are taken to have one mean free path λ, which isn't calculated. Correlations that make electrons heavier are left out.", "These are the figures of the magnetic order that is given, and can change much with that order.", "The remaining notes are on the crystal's structure and ground state.", "r²SCAN can give a metal moments that are too large, or that the real one lacks, and can choose the wrong order.", "r²SCAN's large moments on V made several metals' volumes over 5% too large in our tests."], "caution": "Some of these results are doubtful; see the notes after them.", "values": {"plasma_frequency_eV": 0.48, "rms_fermi_velocity_1e5_m_per_s": 1.08, "resistivity_times_mean_free_path_1e-16_ohm_m2": 253}, "structure": {"cell": {"a": 5.027}, "sites": [["V", "6c", 0.25, 0, 0.5], ["Sn", "2a", 0, 0, 0]], "relaxed_in": "r²SCAN", "starting_structure": "a measured one from the Crystallography Open Database"}, "ground_state": {"method": "r²SCAN", "program": "dft", "energy_above_hull_meV_per_atom": 0, "magnetic_order": "antiferromagnetic"}, "notes_on_the_results": {"notes": ["In this method it has few carriers, whose number rests on a slight overlap of the bands, so these figures are only rough.", "The remaining notes are on the crystal's structure and ground state.", "In its magnetic order, a distortion strains the crystal by up to 0.3% and shifts atoms by up to 0.04 Å, which is averaged out in the structure that is given.", "Spin–orbit coupling takes the ground state's density of states at the Fermi level from 0.18 to 0.30 per eV per atom."]}, "run_times": {"this_property": ["r²SCAN single point with band energies, 5 runs (8 atoms, 686 k-points, spin-polarised): from 39 s (bands at 213 k-points) to 1.9 min (bands at 462 k-points) on 16 vCPUs, summing to 6.5 min.", "BoltzTraP2, band interpolation and Boltzmann transport, 3 runs (8 atoms, 12 bands): from 5 s (85 irreducible k-points) to 8 s (462 irreducible k-points) on 4 vCPUs (AMD EPYC), summing to 18 s.", "Together these used 1.7 vCPU-hours."]}}